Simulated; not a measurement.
{"formula": "CsF3", "space_group": "R-3m", "property": "electric field gradients and quadrupole couplings", "method": {"name": "r²SCAN", "program": "dft", "known_error": "In our tests on 74 crystals, 83 quadrupole couplings of various elements lay typically 10% from the measured ones, and within 25% four times in five, though small ones can be far off."}, "notes": ["The gradients are for atoms at rest. Vzz is the tensor's principal value of largest size. A coupling is the size of eQVzz/h, for the isotope's tabulated quadrupole moment Q (Stone, IAEA, INDC(NDS)-0833, 2021). A site's number counts its element's sites in the structure's order.", "The remaining notes are on the crystal's structure and ground state.", "DFT overbinds the F₃⁻ ion. In our test of the free ion, F⁻ and F₂ bind by 1.03 eV in CCSD(T), but by 1.76 in r²SCAN and 1.24 in HSE06. So a crystal that holds it can seem more stable than it is, by about that difference for each ion. In our tests on three salts of Br₃⁻ and I₃⁻, which are measured from the solid halogens, r²SCAN and HSE06 differed by under 0.1 eV, against 0.6 to 0.7 for those of F₃⁻.", "The gap of a halide in r²SCAN is typically 25 to 35% too narrow, by our tests."], "structure": {"cell": {"a": 5.35, "c": 9.327}, "sites": [["Cs", "3a", 0, 0, 0], ["F", "3b", 0, 0, 0.5], ["F", "6c", 0, 0, 0.3158]], "relaxed_in": "r²SCAN", "starting_structure": "a calculated one from the Alexandria database"}, "values": {"sites": {"Cs": {"Vzz_1e21_V_per_m2": 8.61, "asymmetry": 0.0, "Vzz_axis": "along c (towards a neighbouring F)", "isotope": "133Cs", "quadrupole_coupling_size_MHz": 0.714, "highest_NQR_line_MHz": 0.153}, "F1": {"Vzz_1e21_V_per_m2": 56.1, "asymmetry": 0.0}, "F2": {"Vzz_1e21_V_per_m2": 30.8, "asymmetry": 0.0}}}, "ground_state": {"method": "r²SCAN", "program": "dft", "energy_above_hull_meV_per_atom": 0, "magnetic_order": "none"}, "run_times": {"this_property": ["r²SCAN single point with electric field gradients (4 atoms, 484 k-points): 6 s on 4 vCPUs (Intel Xeon)."]}}